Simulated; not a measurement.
{"formula": "Pt", "space_group": "Fm-3m", "property": "band gap", "method": {"name": "HSE06, without phonons or spin–orbit coupling", "program": "dft", "known_error": "In our tests HSE06 closed several narrow gaps, of up to 0.3 eV, and an optical one of 0.75 eV. A zero can also be false where the real crystal has a lower symmetry."}, "caution": "The crystal's structure or ground state is in some doubt; see the notes after the results.", "values": {"band_gap_eV": 0.0, "band_gap_with_spin_orbit_eV": null}, "measured": ["Measured: band gap 0 eV (a metal, no gap)."], "structure": {"cell": {"a": 3.94}, "sites": [["Pt", "4a", 0, 0, 0]], "relaxed_in": "r²SCAN", "starting_structure": "a calculated one from the Open Quantum Materials Database"}, "ground_state": {"method": "r²SCAN", "program": "dft", "energy_above_hull_meV_per_atom": 0, "band_gap_eV": 0.0, "band_gap_with_spin_orbit_eV": 0.0, "magnetic_order": "none"}, "notes_on_the_results": {"notes": ["HSE06 with spin–orbit coupling wasn't run, since so plain a metal would have no gap with it either.", "The remaining notes are on the crystal's structure and ground state.", "The crystal's relaxation began in space group R-3m with 1 atom in the primitive cell, and ended within 0.03 Å of the higher symmetry of space group Fm-3m.", "Learned potentials relaxed some other structures of this formula and put them higher, and DFT didn't calculate them, so one may still be lower."]}, "run_times": {"this_property": ["HSE06 single point with band energies (1 atom, 10×10×10 k-mesh, bands at 7 k-points): 5 s on 16 vCPUs (AMD EPYC)."]}}